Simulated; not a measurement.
{"formula": "PtGe", "space_group": "Pnma", "property": "shifts of the vibrations at Γ with pressure", "method": {"name": "harmonic modes at Γ, from force constants by perturbation theory in r²SCAN, in cells with 2% less and more volume, with the shape and atoms relaxed", "program": "The DFT code, with our own scripts for the modes and their slopes", "known_error": "In our only test on a metal, Sb, the slope was nearly twice the measured one, while in 14 insulators without moments, half of 62 measured slopes, all under 10 cm⁻¹ per GPa, were met within 0.4."}, "notes": ["A Grüneisen parameter is −d ln ν/d ln V, and a slope is that times the frequency over the bulk modulus, both at zero pressure and 0 K.", "Under 50 cm⁻¹ neither a Grüneisen parameter nor a slope counts as a value, since a small error in the forces can change them much.", "In our tests, two codes' Grüneisen parameters differed by up to 0.15 for lines above 170 cm⁻¹, and mostly by up to 0.4 for those from 90 to 150, and none under 90 was compared. For a line near 90 cm⁻¹ that pressure softens fast, they were −5.9 and −4.4.", "The k-points can move a metal's low modes far: in our tests a denser mesh raised one by half in one metal, and made a large imaginary one real in another.", "The values leave out spin–orbit coupling."], "caution": "Some of these results are doubtful; see the notes after them.", "structure": {"cell": {"a": 5.777, "b": 3.712, "c": 6.125}, "sites": [["Pt", "4c", 0.003, 0.25, 0.1935], ["Ge", "4c", 0.3131, 0.25, 0.9129]], "relaxed_in": "r²SCAN", "starting_structure": "a measured one from the Crystallography Open Database"}, "values": {"highest_mode_slope_cm-1_per_GPa": 1.9, "highest_mode_gruneisen_parameter": 1.23, "least_gruneisen_parameter_of_modes_from_50_cm-1": 1.23, "modes": [{"frequency_cm-1": 39, "symmetry": "Au", "allowed_in": "neither Raman nor infrared", "gruneisen_parameter": null, "slope_cm-1_per_GPa": null, "kinetic_energy_and_motion": "Pt 93%"}, {"frequency_cm-1": 71, "symmetry": "B1g", "allowed_in": "Raman", "gruneisen_parameter": 1.8, "slope_cm-1_per_GPa": 0.8, "kinetic_energy_and_motion": "Pt 80%, Ge 20%"}, {"frequency_cm-1": 72, "symmetry": "B3g", "allowed_in": "Raman", "gruneisen_parameter": 5.7, "slope_cm-1_per_GPa": 2.5, "kinetic_energy_and_motion": "Pt 88%"}, {"frequency_cm-1": 75, "symmetry": "Ag", "allowed_in": "Raman", "gruneisen_parameter": 2.9, "slope_cm-1_per_GPa": 1.4, "kinetic_energy_and_motion": "Pt 98%"}, {"frequency_cm-1": 76, "symmetry": "B3u", "allowed_in": "infrared", "gruneisen_parameter": 2.2, "slope_cm-1_per_GPa": 1.1, "kinetic_energy_and_motion": "Pt 90%"}, {"frequency_cm-1": 106, "symmetry": "Ag", "allowed_in": "Raman", "gruneisen_parameter": 2.3, "slope_cm-1_per_GPa": 1.6, "kinetic_energy_and_motion": "Pt 80%, Ge 20%"}, {"frequency_cm-1": 113, "symmetry": "B1u", "allowed_in": "infrared", "gruneisen_parameter": 2.7, "slope_cm-1_per_GPa": 1.9, "kinetic_energy_and_motion": "Ge 65%, Pt 35%"}, {"frequency_cm-1": 123, "symmetry": "B2g", "allowed_in": "Raman", "gruneisen_parameter": 1.7, "slope_cm-1_per_GPa": 1.3, "kinetic_energy_and_motion": "Pt 81%, Ge 19%"}, {"frequency_cm-1": 128, "symmetry": "B2g", "allowed_in": "Raman", "gruneisen_parameter": 2.8, "slope_cm-1_per_GPa": 2.2, "kinetic_energy_and_motion": "Pt 99%"}, {"frequency_cm-1": 140, "symmetry": "B3u", "allowed_in": "infrared", "gruneisen_parameter": 3.3, "slope_cm-1_per_GPa": 2.9, "kinetic_energy_and_motion": "Ge 69%, Pt 31%; stretches Pt–Ge"}, {"frequency_cm-1": 143, "symmetry": "B1u", "allowed_in": "infrared", "gruneisen_parameter": 2.8, "slope_cm-1_per_GPa": 2.5, "kinetic_energy_and_motion": "Pt 72%, Ge 28%"}, {"frequency_cm-1": 154, "symmetry": "Ag", "allowed_in": "Raman", "gruneisen_parameter": 3.0, "slope_cm-1_per_GPa": 2.9, "kinetic_energy_and_motion": "Ge 93%; stretches Pt–Ge"}, {"frequency_cm-1": 175, "symmetry": "Au", "allowed_in": "neither Raman nor infrared", "gruneisen_parameter": 1.75, "slope_cm-1_per_GPa": 1.9, "kinetic_energy_and_motion": "Ge 93%; stretches Pt–Ge"}, {"frequency_cm-1": 177, "symmetry": "B2u", "allowed_in": "infrared", "gruneisen_parameter": 2.15, "slope_cm-1_per_GPa": 2.4, "kinetic_energy_and_motion": "Ge 73%, Pt 27%; stretches Pt–Ge"}, {"frequency_cm-1": 184, "symmetry": "B3g", "allowed_in": "Raman", "gruneisen_parameter": 1.88, "slope_cm-1_per_GPa": 2.2, "kinetic_energy_and_motion": "Ge 88%; stretches Pt–Ge"}, {"frequency_cm-1": 190, "symmetry": "B1g", "allowed_in": "Raman", "gruneisen_parameter": 2.35, "slope_cm-1_per_GPa": 2.8, "kinetic_energy_and_motion": "Ge 80%, Pt 20%; stretches Pt–Ge"}, {"frequency_cm-1": 190, "symmetry": "B2g", "allowed_in": "Raman", "gruneisen_parameter": 2.43, "slope_cm-1_per_GPa": 2.9, "kinetic_energy_and_motion": "Ge 88%; stretches Pt–Ge"}, {"frequency_cm-1": 217, "symmetry": "Ag", "allowed_in": "Raman", "gruneisen_parameter": 1.45, "slope_cm-1_per_GPa": 2.0, "kinetic_energy_and_motion": "Ge 86%; stretches Pt–Ge"}, {"frequency_cm-1": 230, "symmetry": "B1u", "allowed_in": "infrared", "gruneisen_parameter": 1.48, "slope_cm-1_per_GPa": 2.1, "kinetic_energy_and_motion": "Ge 80%, Pt 20%; stretches Pt–Ge"}, {"frequency_cm-1": 247, "symmetry": "B3u", "allowed_in": "infrared", "gruneisen_parameter": 1.27, "slope_cm-1_per_GPa": 2.0, "kinetic_energy_and_motion": "Ge 94%; stretches Pt–Ge"}, {"frequency_cm-1": 253, "symmetry": "B2g", "allowed_in": "Raman", "gruneisen_parameter": 1.23, "slope_cm-1_per_GPa": 1.9, "kinetic_energy_and_motion": "Ge 92%; stretches Pt–Ge"}], "bulk_modulus_GPa": 160, "percent_change_of_axes_for_1_percent_of_volume": {"a": 0.3, "b": 0.33, "c": 0.36}}, "ground_state": {"method": "r²SCAN", "program": "dft", "energy_above_hull_meV_per_atom": 0, "magnetic_order": "none"}, "notes_on_the_results": {"notes": ["If it's really a metal, free electrons largely hide the infrared lines.", "A separate calculation of its harmonic spectrum, by frozen waves, found no imaginary mode at its own wavevectors."]}, "run_times": {"this_property": ["r²SCAN relaxation in a fixed cell, 6 runs (8 atoms, 648 k-points): from 10 s (2 steps) to 19 s (4 steps) on 16 vCPUs (AMD EPYC), summing to 86 s.", "r²SCAN DFPT Γ-point phonons with their ground state, 3 runs (8 atoms, 648 k-points): 7.0 to 8.3 min each on 16 vCPUs (AMD EPYC), summing to 23 min.", "Together these used 6.6 vCPU-hours."]}}